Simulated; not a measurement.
{"molecule": "Ru(EtCp)(CO)", "what": "How carbonyl(ethylcyclopentadienyl)ruthenium ionises, takes up an electron and breaks into ions, in the gas", "formula": "C8H9ORu", "ligands": {"EtCp": "ethylcyclopentadienyl", "CO": "carbonyl"}, "about": "Each species is calculated as one molecule in vacuum, in its lowest form found. Molecules are chosen to fill series, and some have never been made.", "series": ["The ions of M(EtCp)(CO), in the gas", "The ions of Ru(CO)X, in the gas", "The ions of Ru(EtCp)(CO)ₙ, in the gas", "Ions by the loss of EtCp from M(EtCp)(CO), in the gas", "Ions by the loss of X from Ru(CO)X, in the gas", "Ions by the loss of EtCp from Ru(EtCp)(CO)ₙ, in the gas", "Ions by the loss of CO from M(EtCp)(CO), in the gas", "Ions by the loss of CO from Ru(CO)X, in the gas"], "method": {"program": "PySCF 2.15.1, with density fitting. Our own code converges most of its orbitals, by direct minimisation, moves the atoms, and does some of its sums in a faster order.", "structures": "Relaxed in ωB97X-D3(BJ) and def2-TZVP (def2-SVP on C and H past 12 atoms), with core potentials beyond Kr, and with diffuse s and p functions for an anion. Differences of its forces gave the harmonic vibrations. Hirshfeld's charges and spins rest on spherical, spin-restricted Hartree–Fock atoms in their ground configurations, with fractional fillings.", "search": "A neutral's shapes, conformers and spins were searched with the learned potential OrbMol-v2, and then with DFT. Each ion was relaxed in its likely spins, first in def2-SVP, from the neutral's structure, from forms that the potential proposed and, with up to 8 atoms, from stretched and bent ones. It's the lowest form that any start reached, even if its bonds changed. Other isomers weren't searched for, and may lie lower.", "energies": "Differences of single points on those structures, with all electrons and scalar relativity (X2C), in x2c-TZVPPall with diffuse s, p and d functions (on H, x2c-TZVPall with a diffuse s). Each electronic state is the lowest found in ωB97X-D3(BJ), and the other methods start from it. Open shells are unrestricted, and so is a singlet where that was found to lower it. The main method is ωB97M-V, whose VV10 term is added after convergence, and B2GP-PLYP is a double hybrid. Each species has the spin that is lowest in ωB97M-V, unless all three other functionals put another lower. PBE0, and r²SCAN more so, tend to spread a hole or an extra electron too widely, which makes such ions too stable. An anion counts only if it holds its electron, in ωB97M-V and at its own structure, since the energy of one that doesn't depends on the basis.", "shared_terms": "Every method's value includes the same spin–orbit shift, from two-component X2C with Boettger's screening, in a split-valence basis, with 30% exact and 70% non-collinear Slater exchange, whose spin part is scaled where a transition metal's spin would otherwise change. In tests that scaling itself lowered a state by up to 0.14 eV (2% of an ionisation energy), and which states had it isn't recorded. The shift can also miss much of a degenerate level's lowering, which matters most in small radicals of heavy metals. Adiabatic values and thresholds are for 0 K, with the same unscaled zero-point energies. Vertical ones have none. An affinity is positive where the anion lies below the neutral.", "neutrals_whose_search_was_refined_in_PBE0-D3(BJ)_in_dft": ["EtCp", "Ru(EtCp)", "CO"]}, "checks_against_measurements": ["On 24 measured vertical ionisation energies of transition metals' compounds (d⁰ and d¹⁰ halides and oxides, metallocenes and two carbonyls), ωB97M-V is off by a mean of 0.22 eV (2.3%), which passes the limit of 5% that was set beforehand, as do its trends. It had no case like this one, so this counts as unchecked.", "On 23 measured adiabatic ionisation energies of transition metals' compounds (small oxides, carbonyls, Cp compounds and three monofluorides), ωB97M-V is off by a mean of 0.22 eV (2.9%), which passes the limit of 5% that was set beforehand, as do its trends. It had no case like this one, so this counts as unchecked.", "On 36 measured adiabatic electron affinities of transition metals' compounds (mostly oxides and carbonyls, with only two halides), ωB97M-V is off by a mean of 0.20 eV (9.8%), which passes the limit of 12% that was set beforehand, as do its trends. It had no case like this one, so this counts as unchecked.", "On 14 measured vertical detachment energies (two thirds of them of metal halides' closed-shell anions), ωB97M-V is off by a mean of 0.13 eV (2.7%), but that is too few to judge. It gave no value for 1 more. Its mean signed error is -2.0%, and its largest is 0.22 eV. Its differences between related molecules are 17% off, and 5 of the 5 that are clearly not zero have the right sign. The other methods' mean errors are PBE0-D3(BJ) 11.1% on 14, r²SCAN-D4 15.0% on 14, B2GP-PLYP-D3(BJ) 5.4% on 14, CCSD(T) 1.2% on 14.", "On 16 measured thresholds of dissociative ionisation (of halomethanes, three hydrides and three carbonyls), ωB97M-V is off by a mean of 0.25 eV (2.1%), which passes the limit of 3% that was set beforehand, as do its trends. It had no case like this one, so this counts as unchecked.", "Vertical affinities and the other thresholds have no check of their own."], "check_of_the_search": "120 of these molecules, of up to 25 atoms, were drawn at random and calculated again from other starts, with twice the search. Of 63 main-group ones, 59 kept their ionisation energies and adiabatic affinity within 0.05 eV (about 0.5% of an ionisation energy), and in 1 a value changed by over 0.2 eV or only one search found the ion. Of 57 with a transition metal, 54 kept their ionisation energies and adiabatic affinity within 0.05 eV (about 0.5% of an ionisation energy), and in none a value changed by over 0.2 eV or only one search found the ion.", "check_in_a_second_code": "Psi4 1.11 repeated ωB97M-V's single points for 56 small molecules drawn at random, from its own first guess and with no search for the electronic state. Of 99 adiabatic ionisation energies and affinities, 88 agree within 0.02 eV (about 0.2% of an ionisation energy, or 1% of an affinity), and 9 differ by over 0.1 eV. In 8 of those Psi4's total energies are the higher, as they would be if it stopped in a higher state. The median difference is 0.3 meV. ", "doubts": ["Some of these results are doubtful; see the notes after them."], "ionisation": {"vertical_ionisation_energy": {"eV": {"ωB97M-V": 6.43, "PBE0-D3(BJ)": 6.49, "r²SCAN-D4": 6.5, "B2GP-PLYP-D3(BJ)": 6.34}, "agreement": "They agree on its sign, and span 0.16 eV (2% of ωB97M-V's).", "of_which_eV": {"spin–orbit": 0.0}}, "adiabatic_ionisation_energy": {"eV": {"ωB97M-V": 6.21, "PBE0-D3(BJ)": 6.29, "r²SCAN-D4": 6.38, "B2GP-PLYP-D3(BJ)": 6.17}, "agreement": "They agree on its sign, and span 0.21 eV (3% of ωB97M-V's).", "of_which_eV": {"zero-point": 0.04, "spin–orbit": 0.0}}, "the_ion's_relaxation_from_the_neutral's_structure_in_ωB97M-V_eV": -0.26, "the_orbital_that_is_emptied_in_ωB97M-V": {"percent_on": {"Ru 4d": 52, "C 2p": 41, "O 2p": 4}, "rms_radius_Å": 1.8, "without_that_electron_it_is_a": "singlet"}}, "attachment": {"vertical_electron_affinity": {"eV": {"ωB97M-V": 0.82, "PBE0-D3(BJ)": 0.9, "r²SCAN-D4": 1.02, "B2GP-PLYP-D3(BJ)": 1.07}, "agreement": "They agree on its sign, and span 0.25 eV (30% of ωB97M-V's).", "of_which_eV": {"spin–orbit": 0.0}}, "adiabatic_electron_affinity": {"eV": {"ωB97M-V": 1.06, "PBE0-D3(BJ)": 1.17, "r²SCAN-D4": 1.29, "B2GP-PLYP-D3(BJ)": 1.35}, "agreement": "They agree on its sign, and span 0.29 eV (27% of ωB97M-V's).", "of_which_eV": {"zero-point": 0.06, "spin–orbit": 0.0}}, "anion's_vertical_detachment_energy": {"eV": {"ωB97M-V": 1.26, "PBE0-D3(BJ)": 1.32, "r²SCAN-D4": 1.42, "B2GP-PLYP-D3(BJ)": 1.55}, "agreement": "They agree on its sign, and span 0.29 eV (23% of ωB97M-V's).", "of_which_eV": {"spin–orbit": -0.01}}, "the_ion's_relaxation_from_the_neutral's_structure_in_ωB97M-V_eV": -0.19, "the_extra_electron's_orbital_in_the_relaxed_anion_in_ωB97M-V": {"percent_on": {"Ru 4d": 34, "Ru 5s": 33, "C 2p": 23, "beyond the free atoms' filled and partly filled shells": 5}, "rms_radius_Å": 2.0, "without_that_electron_it_is_a": "doublet"}}, "breaking": {"a_threshold_is": "The least energy that an electron has to bring, for two parts at rest in their lowest forms. An ion can appear later than that, since no barrier or rate of breaking is calculated, and attachment happens only at the molecule's resonances, which aren't calculated either. A negative threshold means that the step gives out energy. To break a bond into neutrals or an ion pair, an electron usually has to excite the molecule first, which can take several eV more than the energy given. Only the breaks that are listed were calculated, and another, such as one within a ligand or the loss of H2 or HX, may need less.", "breaks": [{"parts": [{"species": "Ru(CO)", "name": "carbonylruthenium", "spins": {"Ru(CO)": "triplet", "Ru(CO)⁺": "quartet", "Ru(CO)⁻": "doublet"}, "in_ωB97M-V_eV": {"adiabatic ionisation energy": 7.4, "adiabatic electron affinity": 0.92}}, {"species": "EtCp", "name": "ethylcyclopentadienyl radical", "spins": {"EtCp": "doublet", "EtCp⁺": "triplet", "EtCp⁻": "singlet"}, "in_ωB97M-V_eV": {"adiabatic ionisation energy": 7.92, "adiabatic electron affinity": 1.67}}], "thresholds": [{"bond dissociation energy at 0 K": "Ru(EtCp)(CO) → Ru(CO) + EtCp", "eV": {"ωB97M-V": 3.59, "PBE0-D3(BJ)": 3.49, "r²SCAN-D4": 3.51, "B2GP-PLYP-D3(BJ)": 3.81}, "agreement": "They agree on its sign, and span 0.32 eV (9% of ωB97M-V's).", "of_which_eV": {"zero-point": -0.14, "spin–orbit": -0.02}}, {"dissociative ionisation": "e⁻ + Ru(EtCp)(CO) → Ru(CO)⁺ + EtCp + 2 e⁻", "eV": {"ωB97M-V": 10.98, "PBE0-D3(BJ)": 11.08, "r²SCAN-D4": 11.31, "B2GP-PLYP-D3(BJ)": 11.5}, "agreement": "They agree on its sign, and span 0.52 eV (5% of ωB97M-V's).", "of_which_eV": {"zero-point": -0.14, "spin–orbit": -0.01}, "dissociation_energy_of_Ru(EtCp)(CO)⁺_into_these_in_ωB97M-V_eV": 4.77}, {"dissociative ionisation": "e⁻ + Ru(EtCp)(CO) → Ru(CO) + EtCp⁺ + 2 e⁻", "eV": {"ωB97M-V": 11.51, "PBE0-D3(BJ)": 11.31, "r²SCAN-D4": 11.27, "B2GP-PLYP-D3(BJ)": 11.62}, "agreement": "They agree on its sign, and span 0.35 eV (3% of ωB97M-V's).", "of_which_eV": {"zero-point": -0.11, "spin–orbit": -0.02}, "dissociation_energy_of_Ru(EtCp)(CO)⁺_into_these_in_ωB97M-V_eV": 5.3}, {"dissociative attachment": "e⁻ + Ru(EtCp)(CO) → Ru(CO)⁻ + EtCp", "eV": {"ωB97M-V": 2.67, "PBE0-D3(BJ)": 2.46, "r²SCAN-D4": 2.31, "B2GP-PLYP-D3(BJ)": 2.74}, "agreement": "They agree on its sign, and span 0.43 eV (16% of ωB97M-V's).", "of_which_eV": {"zero-point": -0.14, "spin–orbit": -0.03}, "dissociation_energy_of_Ru(EtCp)(CO)⁻_into_these_in_ωB97M-V_eV": 3.73}, {"dissociative attachment": "e⁻ + Ru(EtCp)(CO) → Ru(CO) + EtCp⁻", "eV": {"ωB97M-V": 1.92, "PBE0-D3(BJ)": 1.88, "r²SCAN-D4": 1.94, "B2GP-PLYP-D3(BJ)": 2.08}, "agreement": "They agree on its sign, and span 0.20 eV (10% of ωB97M-V's).", "of_which_eV": {"zero-point": -0.16, "spin–orbit": -0.02}, "dissociation_energy_of_Ru(EtCp)(CO)⁻_into_these_in_ωB97M-V_eV": 2.98}, {"ion pair": "e⁻ + Ru(EtCp)(CO) → Ru(CO)⁺ + EtCp⁻ + e⁻", "eV": {"ωB97M-V": 9.32, "PBE0-D3(BJ)": 9.46, "r²SCAN-D4": 9.74, "B2GP-PLYP-D3(BJ)": 9.77}, "agreement": "They agree on its sign, and span 0.45 eV (5% of ωB97M-V's).", "of_which_eV": {"zero-point": -0.16, "spin–orbit": -0.01}}]}, {"parts": [{"species": "Ru(EtCp)", "name": "(ethylcyclopentadienyl)ruthenium", "spins": {"Ru(EtCp)": "doublet", "Ru(EtCp)⁺": "singlet", "Ru(EtCp)⁻": "triplet"}, "in_ωB97M-V_eV": {"adiabatic ionisation energy": 5.52, "adiabatic electron affinity": 0.38}}, {"species": "CO", "name": "carbon monoxide", "spins": {"CO": "singlet", "CO⁺": "doublet"}, "in_ωB97M-V_eV": {"adiabatic ionisation energy": 14.21}, "notes": ["No form of CO⁻ was found that holds its electron and lies less than 1 eV above CO, in ωB97X-D3(BJ) and without zero-point energy."]}], "thresholds": [{"bond dissociation energy at 0 K": "Ru(EtCp)(CO) → Ru(EtCp) + CO", "eV": {"ωB97M-V": 2.22, "PBE0-D3(BJ)": 2.56, "r²SCAN-D4": 2.85, "B2GP-PLYP-D3(BJ)": 2.54}, "agreement": "They agree on its sign, and span 0.63 eV (28% of ωB97M-V's).", "of_which_eV": {"zero-point": -0.13, "spin–orbit": -0.01}}, {"dissociative ionisation": "e⁻ + Ru(EtCp)(CO) → Ru(EtCp)⁺ + CO + 2 e⁻", "eV": {"ωB97M-V": 7.74, "PBE0-D3(BJ)": 8.07, "r²SCAN-D4": 8.36, "B2GP-PLYP-D3(BJ)": 7.93}, "agreement": "They agree on its sign, and span 0.62 eV (8% of ωB97M-V's).", "of_which_eV": {"zero-point": -0.05, "spin–orbit": 0.0}, "dissociation_energy_of_Ru(EtCp)(CO)⁺_into_these_in_ωB97M-V_eV": 1.53}, {"dissociative ionisation": "e⁻ + Ru(EtCp)(CO) → Ru(EtCp) + CO⁺ + 2 e⁻", "eV": {"ωB97M-V": 16.43, "PBE0-D3(BJ)": 16.54, "r²SCAN-D4": 16.68, "B2GP-PLYP-D3(BJ)": 16.57}, "agreement": "They agree on its sign, and span 0.25 eV (2% of ωB97M-V's).", "of_which_eV": {"zero-point": -0.13, "spin–orbit": -0.01}, "dissociation_energy_of_Ru(EtCp)(CO)⁺_into_these_in_ωB97M-V_eV": 10.22}, {"dissociative attachment": "e⁻ + Ru(EtCp)(CO) → Ru(EtCp)⁻ + CO", "eV": {"ωB97M-V": 1.84, "PBE0-D3(BJ)": 2.05, "r²SCAN-D4": 2.19, "B2GP-PLYP-D3(BJ)": 2.04}, "agreement": "They agree on its sign, and span 0.35 eV (19% of ωB97M-V's).", "of_which_eV": {"zero-point": -0.16, "spin–orbit": -0.02}, "dissociation_energy_of_Ru(EtCp)(CO)⁻_into_these_in_ωB97M-V_eV": 2.9}, {"ion pair": "e⁻ + Ru(EtCp)(CO) → Ru(EtCp)⁻ + CO⁺ + e⁻", "eV": {"ωB97M-V": 16.05, "PBE0-D3(BJ)": 16.02, "r²SCAN-D4": 16.02, "B2GP-PLYP-D3(BJ)": 16.07}, "agreement": "They agree on its sign, and span 0.05 eV (0% of ωB97M-V's).", "of_which_eV": {"zero-point": -0.16, "spin–orbit": -0.02}}]}], "notes": ["In ωB97M-V the lowest dissociative ionisation here is e⁻ + Ru(EtCp)(CO) → Ru(EtCp)⁺ + CO + 2 e⁻, at 7.74 eV. It's the lowest in the other methods too.", "In ωB97M-V the lowest dissociative attachment here is e⁻ + Ru(EtCp)(CO) → Ru(EtCp)⁻ + CO, at 1.84 eV. Another is lower in PBE0-D3(BJ) and r²SCAN-D4."]}, "structures": [{"species": "Ru(EtCp)(CO)", "spin": "doublet", "⟨S²⟩_in_ωB97M-V": 0.76, "spins_relaxed": ["doublet", "quartet"], "starts_relaxed": {"by the learned potential": 54, "by DFT": 5}, "in_ωB97X-D3(BJ)": {"parts": [{"part": "Ru", "count": 1, "Hirshfeld_charge_e": 0.26, "Hirshfeld_spin": 0.74}, {"part": "EtCp", "count": 1, "distances_Å": {"Ru–C": [2.131, 2.168, 2.211, 2.233, 2.255]}, "Hirshfeld_charge_e": -0.1, "Hirshfeld_spin": 0.14}, {"part": "CO", "count": 1, "distances_Å": {"Ru–C": 1.868}, "Hirshfeld_charge_e": -0.17, "Hirshfeld_spin": 0.12}], "angles_degrees": {"C–Ru–EtCp": [128]}, "zero_point_energy_eV": 4.072, "atoms_Å": "Ru 0.000 0.000 0.000; C -0.094 -1.721 1.315; C -0.129 -2.125 -0.086; C -1.234 -2.928 -0.719; C -1.343 -2.772 -2.234; C 1.133 -1.777 -0.669; C 1.904 -1.116 0.339; C 1.170 -1.125 1.566; H -0.880 -1.907 2.045; H -1.066 -3.990 -0.465; H -2.187 -2.648 -0.242; H -1.508 -1.720 -2.509; H -2.181 -3.368 -2.627; H -0.427 -3.115 -2.741; H 1.448 -1.982 -1.691; H 2.907 -0.708 0.206; H 1.503 -0.705 2.515; C -1.789 0.289 -0.454; O -2.911 0.336 -0.724"}}, {"species": "Ru(EtCp)(CO)⁺", "spin": "singlet", "spins_relaxed": ["singlet", "triplet", "quintet"], "starts_relaxed": {"by the learned potential": 36, "by DFT": 5}, "in_ωB97X-D3(BJ)": {"parts": [{"part": "Ru", "count": 1, "Hirshfeld_charge_e": 0.5}, {"part": "EtCp", "count": 1, "distances_Å": {"Ru–C": [2.1, 2.102, 2.118, 2.183, 2.184]}, "Hirshfeld_charge_e": 0.42}, {"part": "CO", "count": 1, "distances_Å": {"Ru–C": 1.967}, "Hirshfeld_charge_e": 0.08}], "angles_degrees": {"C–Ru–EtCp": [125]}, "zero_point_energy_eV": 4.11, "atoms_Å": "Ru 0.000 0.000 0.000; C 0.915 -1.848 0.719; C -0.275 -2.099 -0.071; C -1.498 -2.833 0.396; C -2.771 -2.509 -0.384; C -0.019 -1.578 -1.385; C 1.272 -0.946 -1.381; C 1.849 -1.158 -0.076; H 1.037 -2.110 1.772; H -1.270 -3.910 0.319; H -1.636 -2.633 1.471; H -3.022 -1.438 -0.326; H -3.621 -3.070 0.029; H -2.683 -2.788 -1.445; H -0.702 -1.627 -2.233; H 1.756 -0.457 -2.226; H 2.815 -0.774 0.256; C -1.257 1.003 -1.132; O -1.961 1.443 -1.900"}}, {"species": "Ru(EtCp)(CO)⁻", "spin": "triplet", "⟨S²⟩_in_ωB97M-V": 2.01, "spins_relaxed": ["singlet", "triplet", "quintet"], "electronic_energies_of_other_low_spins_over_this_one_eV": {"singlet": {"ωB97M-V": 0.17, "PBE0-D3(BJ)": 0.15, "r²SCAN-D4": 0.15, "B2GP-PLYP-D3(BJ)": 0.13, "note": "This is a mixture of spins (⟨S²⟩ is 0.80 in ωB97M-V), so the pure singlet's gap may differ much. It's probably about twice as large."}}, "starts_relaxed": {"by the learned potential": 52, "by DFT": 6}, "in_ωB97X-D3(BJ)": {"parts": [{"part": "Ru", "count": 1, "Hirshfeld_charge_e": 0.0, "Hirshfeld_spin": 1.58}, {"part": "EtCp", "count": 1, "distances_Å": {"Ru–C": [2.238, 2.271, 2.288, 2.317, 2.33]}, "Hirshfeld_charge_e": -0.57, "Hirshfeld_spin": 0.22}, {"part": "CO", "count": 1, "distances_Å": {"Ru–C": 1.816}, "Hirshfeld_charge_e": -0.43, "Hirshfeld_spin": 0.19}], "angles_degrees": {"C–Ru–EtCp": [136]}, "zero_point_energy_eV": 4.015, "atoms_Å": "Ru 0.000 0.000 0.000; C 0.910 -1.759 1.111; C 0.582 -2.148 -0.231; C -0.379 -3.233 -0.651; C -1.515 -3.479 0.340; C 1.418 -1.399 -1.126; C 2.242 -0.539 -0.338; C 1.931 -0.755 1.034; H 0.495 -2.181 2.025; H -0.804 -2.954 -1.630; H 0.180 -4.176 -0.810; H -1.129 -3.821 1.315; H -2.209 -4.251 -0.034; H -2.080 -2.550 0.509; H 1.437 -1.497 -2.212; H 2.973 0.173 -0.722; H 2.393 -0.247 1.881; C -1.741 0.026 -0.515; O -2.856 -0.119 -0.875"}}], "notes_on_the_results": {"doubts": ["ωB97M-V lies 0.33 eV outside the other functionals' range for Ru(EtCp)(CO) → Ru(EtCp) + CO, so the main value is unsure. In smaller compounds of transition metals where it did so, CCSD(T) usually lay towards the others.", "In the reference determinant of B2GP-PLYP-D3(BJ), Ru(CO)⁻ is a mixture of spins (⟨S²⟩ is 1.43, against 0.75 for a pure doublet), which makes B2GP-PLYP-D3(BJ) less sure.", "The methods disagree on the spin of EtCp⁺: the singlet is lower in ωB97M-V, by up to 0.08 eV. The relaxed EtCp⁺ is taken as the triplet in every method.", "The methods disagree on the spin of Ru(EtCp)⁻: the quintet is lower in ωB97M-V, by up to 0.06 eV. The relaxed Ru(EtCp)⁻ is taken as the triplet in every method.", "In the reference determinant of B2GP-PLYP-D3(BJ), Ru(EtCp)(CO) at the anion's structure is a mixture of spins (⟨S²⟩ is 0.95, against 0.75 for a pure doublet), which makes B2GP-PLYP-D3(BJ) less sure."]}, "run_times": ["search over shapes, conformers and spins, with the learned potential OrbMol-v2, 2 runs (3 to 19 atoms): 12 to 118 s each on 4 vCPUs (AMD EPYC).", "ωB97X-D3(BJ) relaxations of a neutral species, with its vibrations, and its single points in four functionals and with spin–orbit coupling, and its ions at that structure, its Hartree–Fock orbitals and its dipole in small fields, in PySCF (19 atoms): 1,972 s on 16 vCPUs (AMD EPYC).", "search over the ions' shapes, conformers and spins, with the learned potential OrbMol-v2, 4 runs (3 to 19 atoms): 22 to 225 s each on 4 vCPUs (AMD EPYC).", "ωB97X-D3(BJ) relaxations of a cation, with its vibrations, and its single points in four functionals and with spin–orbit coupling, in PySCF (19 atoms): 996 s on 16 vCPUs (AMD EPYC).", "ωB97X-D3(BJ) relaxations of an anion, with its vibrations, and its single points in four functionals and with spin–orbit coupling, in PySCF (19 atoms): 2,461 s on 16 vCPUs (AMD EPYC).", "ωB97X-D3(BJ) relaxations of a neutral species, with its vibrations, and its single points in four functionals and with spin–orbit coupling, and its ions at that structure, its Hartree–Fock orbitals and its dipole in small fields, in PySCF, 2 runs (2 to 3 atoms): 21 to 470 s each on 4 vCPUs (AMD EPYC).", "ωB97X-D3(BJ) relaxations of a cation, with its vibrations, and its single points in four functionals and with spin–orbit coupling, in PySCF, 2 runs (2 to 3 atoms): 26 to 203 s each on 4 vCPUs (AMD EPYC, Intel Xeon).", "ωB97X-D3(BJ) relaxations of an anion, with its vibrations, and its single points in four functionals and with spin–orbit coupling, in PySCF (3 atoms): 444 s on 4 vCPUs (AMD EPYC).", "ωB97X-D3(BJ) relaxations of a neutral species, with its vibrations, and its single points in four functionals and with spin–orbit coupling, and its ions at that structure, its Hartree–Fock orbitals and its dipole in small fields, in PySCF, 2 runs (16 to 17 atoms): 939 to 1,880 s each on 8 vCPUs (AMD EPYC).", "ωB97X-D3(BJ) relaxations of a cation, with its vibrations, and its single points in four functionals and with spin–orbit coupling, in PySCF, 2 runs (16 to 17 atoms): 622 to 676 s each on 8 vCPUs (AMD EPYC).", "ωB97X-D3(BJ) relaxations of an anion, with its vibrations, and its single points in four functionals and with spin–orbit coupling, in PySCF, 2 runs (16 to 17 atoms): 391 to 2,402 s each on 8 vCPUs (AMD EPYC, Intel Xeon).", "ωB97X-D3(BJ) relaxations of an anion, in PySCF (2 atoms): 14 s on 4 vCPUs (AMD EPYC)."]}